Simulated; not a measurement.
{"formula": "Mn3Ta2O8", "space_group": "I4_1/a", "property": "relaxed structure and ground state", "method": {"name": "revPBE+D3", "program": "dft", "in_general": "The crystal is relaxed with density functional theory in a plane-wave PAW code, using revPBE+D3, with spin. That is revPBE, a GGA functional, with the D3(BJ) correction for dispersion forces. DFT starts from a learned potential's guess (PET-MAD or PET-OMat) where that lies near the starting structure, and from the starting structure too where the guess goes far. A few collinear magnetic orders are tried wherever a moment survives, and the relaxation keeps the starting symmetry unless such an order lowers it. All this is at 0 K, for perfectly ordered crystals, without zero-point energy, spin–orbit coupling or a Hubbard U."}, "caution": "Some of these results are doubtful; see the notes after them.", "values": {"volume_Å3_per_atom": 11.87, "density_g_per_cm3": 7.05, "formation_energy_eV_per_atom": -2.179, "band_gap_eV": 1.69, "least_direct_gap_eV": 1.69, "magnetic_order": "antiferromagnetic", "net_spin_moment_μB_per_formula_unit": 0.0, "largest_atomic_spin_moment_μB": 4.08}, "structure": {"origin_choice": 2, "cell": {"a": 11.229, "c": 9.788}, "sites": [["Mn", "4a", 0, 0.25, 0.125], ["Mn", "4b", 0, 0.25, 0.625], ["Mn", "16f", 0.113, 0.0414, 0.4122], ["Ta", "16f", 0.0738, 0.054, 0.8692], ["O", "16f", 0.0384, 0.3957, 0.0217], ["O", "16f", 0.0481, 0.3753, 0.47], ["O", "16f", 0.0688, 0.4513, 0.7539], ["O", "16f", 0.1732, 0.461, 0.2515]], "relaxed_in": "revPBE+D3", "starting_structure": "a measured one from the Crystallography Open Database", "before_relaxation": {"space_group": "I4_1/a", "origin_choice": 2, "cell": {"a": 11.213, "c": 9.772}, "sites": [["Mn", "4a", 0, 0.25, 0.125], ["Mn", "4b", 0, 0.25, 0.625], ["Mn", "16f", 0.1206, 0.0479, 0.4031], ["Ta", "16f", 0.0776, 0.0562, 0.8703], ["O", "16f", 0.0371, 0.3971, 0.0187], ["O", "16f", 0.0491, 0.379, 0.4598], ["O", "16f", 0.0589, 0.4478, 0.7507], ["O", "16f", 0.1828, 0.4632, 0.2421]]}}, "measured": ["Measured at 100 K: a = 11.213 Å and c = 9.772 Å (Rickert et al., Inorganic Chemistry, 2015; COD 4343261). The relaxed volume is 0.5% larger. In the measured cell, the relaxed fractional coordinates put every atom within 0.15 Å of its measured place."], "notes_on_the_results": {"notes": ["Relaxed Mn₃Ta₂O₈: space group I4_1/a, 52 atoms in the primitive cell, 11.87 Å³ per atom, 7.05 g/cm³", "Neighbours: Mn1 has 4 O at 1.97 Å [MnO₄ tetrahedron, angles 105 to 118°]. Mn2 has 8 O (4 at 2.14 and 4 at 2.70 Å). Mn3 has 6 O at 1.98 to 2.65 Å [1 more O at 2.89 Å]. Ta has 6 O at 1.93 to 2.11 Å [TaO₆ octahedron, angles 75 to 106°]. O1 has 2 Mn at 1.97 and 2.65 Å and 2 Ta at 2.03 and 2.11 Å. O2 has 1 Ta at 1.96 Å and 3 Mn (1 at 2.11, 1 at 2.14 and 1 at 2.31 Å). O3 has 1 Ta at 1.96 Å and 3 Mn (1 at 1.98, 1 at 2.03 and 1 at 2.70 Å). O4 has 2 Ta at 1.93 and 2.01 Å (151° apart) and 1 Mn at 2.53 Å. The shortest Mn–Mn distance is 3.20 Å, Ta–Ta 3.28 Å and Mn–Ta 3.31 Å.", "Formation energy: −2.179 eV per atom, from antiferromagnetic γ-Mn (space group I4/mmm, not its usual form), bcc Ta (space group Im-3m) and O₂ molecules.", "D3's coefficients for Mn aren't steady in this crystal. As its lengths go from 85% to 102%, their change moves D3's energy by 176 meV per atom, by the program s-dftd3. In our tests of HSE06+D3, crystals in which it moved by over 8 meV per atom typically came out 2% larger in volume than in r²SCAN+rVV10, and others 3% smaller. So this cell and its energy may be false.", "Magnetism: antiferromagnetic, with no net moment. Spins are opposed in all of the Mn3–Mn3 pairs at 3.20 Å and in all at 3.34 Å. The moments within atomic spheres, whose radii are about 0.4 of each atom's shortest bond and so grow with it, are Mn1 ±3.72, Mn2 ±4.08, Mn3 ±3.85, O1 ±0.05 μB.", "This is the lowest state found from 56 collinear starts. On the structure relaxed from parallel spins, rougher runs with fewer k-points give the states these energies in meV per Mn, by the share of pairs that are opposed: this order (all of Mn3–Mn3 at 3.29 Å, all at 3.32 Å, all of Mn2–Mn3 at 3.41 Å and none of Mn1–Mn3 at 3.87 Å), −64; all of Mn3–Mn3 at 3.29 Å, all at 3.32 Å, all of Mn2–Mn3 at 3.41 Å and all of Mn1–Mn3 at 3.87 Å, −64; all of Mn3–Mn3 at 3.29 Å, all at 3.32 Å, all of Mn2–Mn3 at 3.41 Å and half of Mn1–Mn3 at 3.87 Å, −61; parallel, 0. With each relaxed and with the full k-points, this state lies 69 meV per Mn below parallel spins. The list leaves out further states, from −60 up.", "Band gap (revPBE+D3): 1.69 eV, direct, at Γ. The valence bands are as high at the zone-boundary point k = (0.5, 0.5, 0.5), to within 0.01 eV. Here k is in the reciprocal axes of the conventional cell."], "on_the_method": {"caveats": ["D3's coefficients for Mn aren't steady in this crystal. As its lengths go from 85% to 102%, their change moves D3's energy by 176 meV per atom, by the program s-dftd3. In our tests of HSE06+D3, crystals in which it moved by over 8 meV per atom typically came out 2% larger in volume than in r²SCAN+rVV10, and others 3% smaller. So this cell and its energy may be false.", "D3's coefficients change steeply with this crystal's size, which may have given it a false cell, energy, modulus or magnetic order."]}}, "run_times": {"this_calculation": ["The learned potential PET-OMat, first guess at the structure, which DFT may not use (52 atoms): 11 s on 4 vCPUs (Intel Xeon).", "revPBE+D3 single point, 41 runs (spin-polarised): from 13 s (52 atoms, 3×3×3 k-mesh) to 64 s (52 atoms, 16 k-points, light settings) on 16 vCPUs, summing to 18 min.", "revPBE+D3 single point, 18 runs (52 atoms, 16 k-points, spin-polarised, light settings): 18 to 37 s each on 4 vCPUs (AMD EPYC), summing to 7.7 min.", "revPBE+D3 relaxation, 3 runs (52 atoms, 3×3×3 k-mesh, spin-polarised): from 39 s (7 steps) to 48 s (8 steps) on 16 vCPUs, summing to 2.2 min.", "revPBE+D3 single point with band energies, 2 runs (52 atoms, 4×4×4 k-mesh, spin-polarised): 59 s (bands at 27 k-points) and 68 s (bands at 37 k-points) on 16 vCPUs (AMD EPYC).", "s-dftd3, D3 dispersion energies at several volumes (52 atoms): 2 s on 4 vCPUs (AMD EPYC).", "Together these used 6.6 vCPU-hours."]}}